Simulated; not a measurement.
{"formula": "La8BiSb5", "space_group": "I-4", "property": "magnetic ground state among collinear orders", "method": {"name": "r²SCAN+rVV10", "program": "dft", "known_error": "On metals with no moment on V to Ni or in an f shell in our tests, it told rightly whether a magnet has a net moment or is an antiferromagnet in 4 of 7, gave moments to 7 of 18 that have no magnetic order, and made weak magnets' moments several times too large. Its competing phases and elements may have used any of our builds. Put on one zero, their energies agreed within 0.13 meV per atom in nine of ten, but about one magnetic run in fifty ended in another state."}, "notes": ["The moments are spins alone, and a site's is that within a sphere whose radius is about 0.4 of its atom's shortest bond.", "A label such as La1 counts that element's sites, in the structure's order.", "The values with spin–orbit coupling rest on a further run, with no atom moved and the spins started along c. All the others leave it out."], "caution": "Some of these results are doubtful; see the notes after them.", "values": {"magnetic_order": "ferromagnetic", "kind_of_order_is_decided_in_this_method": false, "net_moment_μB_per_formula_unit": 1.63, "magnetisation_T": 0.041, "site_moments_μB": {"La1": 0.1, "La2": 0.07}, "spin_polarisation_at_fermi_level_percent": -4, "with_spin_orbit": {"net_spin_moment_μB_per_formula_unit": 2.21}, "without_it_on_the_same_k_points": {"net_spin_moment_μB_per_formula_unit": 2.19}, "list_of_orders": [{"order": "parallel spins", "energy_meV_per_magnetic_atom": 0}, {"order": "no moments", "energy_meV_per_magnetic_atom": 0.2}]}, "structure": {"cell": {"a": 9.709, "c": 9.69}, "sites": [["La", "8g", 0.0696, 0.326, 0.9439], ["La", "8g", 0.0719, 0.1809, 0.3059], ["Bi", "2a", 0, 0, 0], ["Sb", "2c", 0, 0.5, 0.25], ["Sb", "8g", 0.1268, 0.248, 0.6257]], "relaxed_in": "r²SCAN+rVV10", "starting_structure": "a calculated one from the Alexandria database"}, "ground_state": {"method": "r²SCAN+rVV10", "program": "dft", "energy_above_hull_meV_per_atom": 5}, "notes_on_the_results": {"notes": ["By their coarse meshes of k-points, the list's energies can be several meV off.", "The polarisation is averaged over about 0.1 eV, and is negative since it favours the minority spin.", "The magnetic order is undecided, since the lowest states are too close to rank with confidence. One of them has no moments, and the values are for another. DFT often gives a metal weak moments that the real one lacks, so this one's may not be real.", "This is the lowest state found from seven collinear starts. The list's distances and energies, per La, are from rougher runs with fewer k-points, on the structure relaxed from parallel spins. With the full k-points, and relaxed only where that promised a gain, the best other state lies 0.6 meV per La higher.", "Its states at the Fermi level have no value with spin–orbit coupling, since the ground state and the further runs with it and without it don't all have the same net moment, which may or may not be the coupling's doing."]}}